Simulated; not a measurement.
{"formula": "YCu4Si3", "space_group": "P4/mmm", "property": "Bader charges", "method": {"name": "r²SCAN, with Bader's analysis of the density", "program": "our DFT code", "known_error": "In our tests on over 100 crystals, our DFT code's and VASP's mean charges of an element differed by 0.01 e in the median, and by about 0.3 e at most, in perchlorates, where our DFT code's match a calculation with all the electrons."}, "notes": ["Sites are numbered by element in the order of the structure's list, and are given only where an element's atoms differ by 0.05 e or more.", "A Bader charge is not an oxidation state: in a salt it's usually smaller, and in an alloy it also counts how the atoms share the space.", "Our own script averages the atoms' charges, and gives any maximum of the density on a bond between two like atoms of a non-metal or metalloid to those atoms.", "Electrons between the atoms, as in an electride, count as an atom's unless the density has a maximum there."], "structure": {"cell": {"a": 3.977, "c": 7.522}, "sites": [["Y", "1a", 0, 0, 0], ["Cu", "4i", 0, 0.5, 0.3252], ["Si", "1b", 0, 0, 0.5], ["Si", "2h", 0.5, 0.5, 0.1542]], "relaxed_in": "r²SCAN", "starting_structure": "a calculated one from the Alexandria database"}, "values": {"mean_charges_e": {"Y": 1.7, "Cu": -0.19, "Si": -0.31}, "charges_of_unlike_sites_e": {"Si1": 0.05, "Si2": -0.49}, "mean_basin_volumes_Å3": {"Y": 14.8, "Cu": 13.8, "Si": 16.4}}, "ground_state": {"method": "r²SCAN", "program": "our DFT code", "energy_above_hull_meV_per_atom": 38, "magnetic_order": "none"}, "run_times": {"this_property": ["Our DFT code, r²SCAN single point with Bader charges (8 atoms, 810 k-points): 16 s on 4 vCPUs (AMD EPYC)."]}}